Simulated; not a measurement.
{"property": "binding energies and charge levels of a defect pair", "host": "rutile GeO₂", "formula": "GeO2", "space_group": "P4_2/mnm", "defect": "F on a site of O next to a vacancy of Ge", "symbol": "F_O–v_Ge", "method": "The defects' values and the gaps are calculated by DFT, and not measured. The main ones are the hybrid HSE06's, with PBE0's and r²SCAN's beside them where those were obtained. The program is the DFT code (and for some runs version 0.2.0), a plane-wave PAW code, at 420 eV, with one mean-value k-point in each supercell. In every functional the cell is held at r²SCAN's lattice, and the host's sites and the distances between them are r²SCAN's. At each charge r²SCAN relaxed many starts in the small cell (sites, bonds made or broken, spins and random moves), and the best of those in the main cell. HSE06 then relaxed the best few at the charges that might be stable, with further starts where a carrier might settle on one atom. PBE0, whose gap is wider, relaxed HSE06's lowest states again. Charged cells have Kumagai and Oba's correction (Phys. Rev. B 89, 195205), by our own code, with the static permittivity. Band edges are the perfect crystal's in the same functional, a hybrid's from a coarse mesh plus r²SCAN's change to a fine one, and they aren't shifted to the measured gap. As a check of the size, r²SCAN's lowest structures were relaxed again in the large cell. There is no spin–orbit coupling, dispersion term or vibrational energy. Each run's spin is collinear and fixed. Open shells with no net spin were tried only on dangling bonds in a covalent crystal, or where some moments had turned over by themselves. Holes on separate anions were mostly tried only with parallel spins, so their net spin is undecided.", "known_error": "Against 60 measured levels of pairs, most of them in Si and none a deep one in an oxide, this method's HSE06 missed by 0.09 eV on average and by at most 0.42, so close levels or spins may be in the wrong order, and 14 of the 60 came out metastable or at or beyond a band's edge. Against 18 measured binding energies HSE06 missed by 0.21 eV on average and by at most 0.74, nearly always binding too strongly. Other functionals' values weren't checked against measurements. Levels in wide-gap oxides and nitrides are probably less sure, since they move with the share of exact exchange. The large cell moved about 95% of r²SCAN's levels and bindings by 0.09 eV or less, though it tends to move a layered host's further. Searching 61 defects again, with three times the random moves, found a lower state in HSE06 for 5 of them, by 0.2 to 0.5 eV, and at 7 of 183 stable charges.", "definitions": "The two parts are nearest neighbours of their kinds of site, and an interstitial lies beside its partner or on an atom beside it. A binding energy is the separate parts' energy less the pair's, so it's positive where they attract. At a fixed charge the parts share it in the cheapest way that their counted states allow, which may leave a hole (h⁺) or an electron (e⁻) to the crystal. At a given Fermi level each has its own stable charge, and electrons come and go at that level. A neutral defect is the lowest of its neutral state and its charged ones with their carriers given to the crystal, at the band's edge or self-trapped. Each charge has the lowest sites, shape and spin that were found for it, so a level may join states on unlike sites. Levels are thermodynamic. Stable charges, structures and unlabelled values are HSE06's. A level at or just beyond an edge is of a localised state, and may lie inside the real gap, above all where HSE06's is too narrow. Another functional's values are for the same charges, from its own valence band, and may lie outside its own gap. They're left out where no such state was obtained in it, or its lowest isn't counted. A state isn't counted if a carrier has over 30% of its weight spread on the far half of the atoms, so shallow, hydrogen-like levels are missing, and such a donor or acceptor shows as charged across the gap. Nor is one in which the host breaks down at an extreme charge, by joining its anions with more holes than the parts bring or by further atoms leaving their sites, though most that have a milder charge's shape do count, as do most pairs with v_O at +2. Such states weren't searched in full. A state's energy is its cell's less the perfect cell's, with its electrons exchanged at the valence band's top and no reservoir for its atoms. Its nearest atoms are in Å from its middle. An atom's moment is the spin in its share of the cell, which can be a neighbour's dangling bond's. A small v is a vacancy.", "notes_with_values_in_HSE06_unless_they_name_another_method": ["Some of these results are doubtful; see the notes after them."], "band_gap_eV": {"HSE06": 3.74, "PBE0": 4.47, "r2SCAN": 2.52}, "binding_energies": {"at_fixed_charge": [{"reaction": "F_O(+1) + v_Ge(0) + h⁺ → F_O–v_Ge(+2)", "doubt": "Undecided, since in HSE06 it would move by -1.4 eV with the rearranged states that aren't counted.", "binding_eV": {"HSE06": 1.85}}, {"reaction": "F_O(+1) + v_Ge(0) → F_O–v_Ge(+1)", "binding_eV": {"HSE06": 1.33, "PBE0": 1.33, "r2SCAN": 1.13}}, {"reaction": "F_O(+1) + v_Ge(-1) → F_O–v_Ge(0)", "binding_eV": {"HSE06": 1.83, "PBE0": 1.83, "r2SCAN": 1.76, "r2SCAN_in_the_large_cell": 1.69}}, {"reaction": "F_O(+1) + v_Ge(-3) → F_O–v_Ge(-2)", "binding_eV": {"HSE06": 2.46, "PBE0": 2.45, "r2SCAN": 2.37, "r2SCAN_in_the_large_cell": 2.35}}, {"reaction": "F_O(+1) + v_Ge(-4) → F_O–v_Ge(-3)", "binding_eV": {"HSE06": 2.7, "PBE0": 2.7, "r2SCAN": 2.69, "r2SCAN_in_the_large_cell": 2.65}}], "by_fermi_level_in_HSE06": [{"fermi_level": "the valence band's top", "reaction": "F_O(+1) + v_Ge(0) → F_O–v_Ge(+2) + e⁻", "doubt": "Undecided, since in HSE06 it would move by -1.0 eV with the rearranged states that aren't counted.", "binding_eV": {"HSE06": 1.85}}, {"fermi_level": "mid-gap", "reaction": "F_O(+1) + v_Ge(-3) + e⁻ → F_O–v_Ge(-3)", "binding_eV": {"HSE06": 2.54}}, {"fermi_level": "the conduction band's bottom", "reaction": "F_O(+1) + v_Ge(-4) → F_O–v_Ge(-3)", "binding_eV": {"HSE06": 2.7}}], "between_neutral_defects_in_HSE06": {"binding_eV": {"HSE06": 3.86}, "with_their_carriers_in_the_crystal": ["F_O(+1)"]}, "further_apart_in_r2SCAN": {"charge": -3, "about": "Some pairings beyond nearest neighbours, on the nearest pair's kinds of site, each relaxed once at its spin, with no search. A negative energy means that it's bound more strongly.", "pairings": [{"sites_apart_Å": 3.35, "energy_above_the_nearest_pair_eV": {"r2SCAN": 1.46}}, {"sites_apart_Å": 3.45, "energy_above_the_nearest_pair_eV": {"r2SCAN": 1.5}}, {"sites_apart_Å": 3.93, "energy_above_the_nearest_pair_eV": {"r2SCAN": 1.62}}, {"sites_apart_Å": 4.33, "energy_above_the_nearest_pair_eV": {"r2SCAN": 1.35}}, {"sites_apart_Å": 4.41, "energy_above_the_nearest_pair_eV": {"r2SCAN": 1.42}}]}}, "stable_charges_in_HSE06": [2, 1, 0, -2, -3], "charge_transition_levels": [{"transition": "(+2/+1)", "above_valence_band_eV": {"HSE06": 0.52, "r2SCAN": -0.3}, "below_conduction_band_in_HSE06_eV": 3.22}, {"transition": "(+1/0)", "above_valence_band_eV": {"HSE06": 1.21, "PBE0": 1.6, "r2SCAN": 0.15, "r2SCAN_in_the_large_cell": 0.19}, "below_conduction_band_in_HSE06_eV": 2.53}, {"transition": "(0/-2)", "above_valence_band_eV": {"HSE06": 1.48, "PBE0": 1.87, "r2SCAN": 0.43, "r2SCAN_in_the_large_cell": 0.41}, "below_conduction_band_in_HSE06_eV": 2.26}, {"transition": "(-2/-3)", "above_valence_band_eV": {"HSE06": 1.78, "PBE0": 2.18, "r2SCAN": 1.0, "r2SCAN_in_the_large_cell": 1.04}, "below_conduction_band_in_HSE06_eV": 1.95}], "levels_of_metastable_charges_between": [{"transition": "(0/-1)", "above_valence_band_eV": {"HSE06": 1.64, "r2SCAN": 0.28}, "below_conduction_band_in_HSE06_eV": 2.1}, {"transition": "(-1/-2)", "above_valence_band_eV": {"HSE06": 1.33, "r2SCAN": 0.58}, "below_conduction_band_in_HSE06_eV": 2.41}], "parts_alone": {"F_O": {"stable_charges_in_HSE06": [1], "charge_transition_levels": []}, "v_Ge": {"stable_charges_in_HSE06": [0, -1, -2, -3, -4], "charge_transition_levels": [{"transition": "(0/-1)", "above_valence_band_eV": {"HSE06": 1.7, "PBE0": 2.09, "r2SCAN": 0.78}, "below_conduction_band_in_HSE06_eV": 2.04}, {"transition": "(-1/-2)", "above_valence_band_eV": {"HSE06": 1.76, "PBE0": 2.14, "r2SCAN": 0.58, "r2SCAN_in_the_large_cell": 0.57}, "below_conduction_band_in_HSE06_eV": 1.98}, {"transition": "(-2/-3)", "above_valence_band_eV": {"HSE06": 1.83, "PBE0": 2.23, "r2SCAN": 0.9, "r2SCAN_in_the_large_cell": 0.9}, "below_conduction_band_in_HSE06_eV": 1.91}, {"transition": "(-3/-4)", "above_valence_band_eV": {"HSE06": 2.03, "PBE0": 2.42, "r2SCAN": 1.32, "r2SCAN_in_the_large_cell": 1.34}, "below_conduction_band_in_HSE06_eV": 1.71}]}}, "states": [{"method": "HSE06", "charge": 3, "stable_for_fermi_levels_eV": null, "net_spin_μB": 2, "structure": "One F lies on a 3-fold site of O, with 2 Ge at 1.89 to 1.93 Å and 2 O at 2.35 to 2.43 Å. A 6-fold site of Ge is empty, 1.99 Å from the F. Of the host's other atoms, these have drawn together: O–O from 2.42 to 1.33 Å. Of the host's other atoms, these have drawn apart: Ge–O from 1.91 to 2.58 Å and Ge–O from 1.91 to 2.73 Å. Its largest moments, in μB, are 0.90 on O, 0.88 on O, 0.88 on O, -0.50 on O and -0.45 on O. With opposed moments it may be a broken-symmetry stand-in, in which case the true spin state and the gaps to other spins may differ.", "energy_eV": {"HSE06": 4063.453}, "of_which_Kumagai_Oba_correction_eV": 0.411}, {"method": "HSE06", "charge": 2, "stable_for_fermi_levels_eV": [0.0, 0.52], "net_spin_μB": 1, "structure": "One O lies 0.99 Å from a 6-fold site of Ge, with 2 O at 1.43 Å. One F lies on a 3-fold site of O, with 2 Ge at 1.86 to 1.95 Å. A 3-fold site of O is empty, 1.44 Å from the O and 2.74 Å from the F. Those two atoms are 2.68 Å apart. Its largest moments, in μB, are 0.87 on O.", "energy_eV": {"HSE06": 4062.54}, "of_which_Kumagai_Oba_correction_eV": 0.012, "nearest_atoms": ["O 0.43 -0.14 -1.01", "F 0.00 1.18 1.28", "O 0.08 1.01 -1.77", "O 1.59 -0.51 -1.76", "Ge 0.93 0.32 2.65", "Ge -1.35 2.58 1.17", "Ge -1.34 -1.94 -1.88", "Ge -1.38 -1.98 1.30", "O -1.95 -2.55 -0.29", "Ge 0.93 0.33 -3.30", "O 1.69 -0.68 1.25", "O -2.15 1.67 2.60", "O -0.45 -1.06 -3.24", "O -0.44 3.37 2.59", "O -0.44 -1.04 2.59", "O -2.56 -0.52 -1.72", "O 0.07 -3.17 1.16", "O -2.57 -0.54 1.16", "O 0.08 -3.17 -1.72"], "next_state_found": {"method": "HSE06", "higher_by_eV": {"HSE06": 1.06}, "net_spin_μB": 3, "structure": "One F lies on a 3-fold site of O, with 2 Ge at 1.89 to 1.92 Å and 2 O at 2.34 to 2.43 Å. A 6-fold site of Ge is empty, 2.01 Å from the F. Of the host's other atoms, these have drawn together: O–O from 2.42 to 1.34 Å. Of the host's other atoms, these have drawn apart: Ge–O from 1.91 to 2.68 Å and Ge–O from 1.91 to 2.62 Å. Its largest moments, in μB, are 0.88 on O, 0.87 on O, 0.51 on O and 0.47 on O."}}, {"method": "HSE06", "charge": 1, "stable_for_fermi_levels_eV": [0.52, 1.21], "net_spin_μB": 0, "structure": "One O lies 0.98 Å from a 6-fold site of Ge, with 2 O at 1.43 Å. One F lies on a 3-fold site of O, with 2 Ge at 1.91 to 1.92 Å. A 3-fold site of O is empty, 1.44 Å from the O and 2.75 Å from the F. Those two atoms are 2.68 Å apart.", "energy_eV": {"HSE06": 4063.057}, "of_which_Kumagai_Oba_correction_eV": -0.13, "nearest_atoms": ["O 0.44 -0.14 -1.00", "F -0.01 1.18 1.28", "O 1.59 -0.51 -1.75", "O 0.08 1.01 -1.78", "Ge 1.02 0.23 2.57", "Ge -1.33 2.57 1.18", "Ge -1.32 -1.94 -1.88", "Ge -1.35 -1.99 1.32", "O -1.92 -2.55 -0.29", "Ge 0.95 0.33 -3.29", "O 1.74 -0.63 1.24", "O -2.15 1.67 2.60", "O -0.44 -1.06 -3.24", "O -0.43 3.37 2.59", "O -2.55 -0.53 -1.72"], "next_state_found": {"method": "HSE06", "higher_by_eV": {"HSE06": 0.2}, "net_spin_μB": 2, "structure": "One O lies between the sites, with 1 O at 1.18 Å. One F lies on a 3-fold site of O, with 2 Ge at 1.91 to 1.93 Å and 1 O at 2.37 Å. A 6-fold site of Ge is empty, 1.17 Å from the O and 2.10 Å from the F. A 3-fold site of O is empty, 1.12 Å from the O and 2.84 Å from the F. The two empty sites are 1.91 Å apart. Those two atoms are 2.37 Å apart. Its largest moments, in μB, are 1.02 on O and 0.80 on O."}}, {"method": "HSE06", "charge": 0, "stable_for_fermi_levels_eV": [1.21, 1.48], "net_spin_μB": 1, "structure": "One O lies between the sites, with 1 O at 1.29 Å and 1 Ge at 2.20 Å. One F lies on a 3-fold site of O, with 2 Ge at 1.90 to 1.92 Å. A 6-fold site of Ge is empty, 1.53 Å from the O and 2.06 Å from the F. A 3-fold site of O is empty, 1.11 Å from the O and 2.79 Å from the F. The two empty sites are 1.91 Å apart. Those two atoms are 2.58 Å apart. Its largest moments, in μB, are 0.59 on O and 0.33 on O.", "energy_eV": {"HSE06": 4064.266}, "of_which_Kumagai_Oba_correction_eV": 0, "nearest_atoms": ["O -0.44 -0.20 -0.84", "F -0.04 1.13 1.34", "O -0.11 0.78 -1.63", "Ge 0.99 0.14 2.59", "Ge -1.38 2.49 1.21", "O 1.70 -0.71 1.25", "O 2.27 1.60 -0.26", "Ge -1.28 -1.98 -1.82", "O 1.81 -0.73 -1.80", "Ge -1.37 -2.07 1.34", "O -1.93 -2.63 -0.26", "O -2.66 -0.65 -1.71", "O -2.18 1.59 2.63", "O -0.47 3.29 2.62", "O -0.43 -1.17 -3.22", "O -2.20 1.60 -0.23"], "next_state_found": {"method": "HSE06", "higher_by_eV": {"HSE06": 0.03}, "net_spin_μB": 1, "structure": "One O lies between the sites, with 1 O at 1.29 Å and 1 Ge at 2.17 Å. One F lies on a 3-fold site of O, with 2 Ge at 1.91 to 1.92 Å. A 6-fold site of Ge is empty, 1.57 Å from the O and 1.99 Å from the F. A 3-fold site of O is empty, 1.12 Å from the O and 2.72 Å from the F. The two empty sites are 1.91 Å apart. Those two atoms are 3.15 Å apart. Its largest moments, in μB, are 0.58 on O and 0.33 on O."}}, {"method": "HSE06", "charge": -1, "stable_for_fermi_levels_eV": null, "net_spin_μB": 2, "structure": "One F lies on a 3-fold site of O, with 2 Ge at 1.90 to 1.91 Å. A 6-fold site of Ge is empty, 2.02 Å from the F. Its largest moments, in μB, are 0.88 on O and 0.88 on O.", "energy_eV": {"HSE06": 4065.901}, "of_which_Kumagai_Oba_correction_eV": 0.39}, {"method": "HSE06", "charge": -2, "stable_for_fermi_levels_eV": [1.48, 1.78], "net_spin_μB": 1, "structure": "One F lies on a 3-fold site of O, with 2 Ge at 1.90 to 1.91 Å. A 6-fold site of Ge is empty, 2.02 Å from the F. Its largest moments, in μB, are 0.89 on O.", "energy_eV": {"HSE06": 4067.227}, "of_which_Kumagai_Oba_correction_eV": 1.004, "nearest_atoms": ["F -0.46 -0.46 -0.77", "Ge 0.54 0.54 -2.05", "Ge -1.80 -1.80 -0.66", "O 1.35 1.35 2.26", "O 1.35 1.35 -0.74", "O 1.87 -0.95 0.78", "O -0.95 1.87 0.78", "O -0.46 -0.46 2.29", "O -2.62 -0.91 -2.09", "O -0.91 -2.62 -2.09"], "next_state_found": {"method": "HSE06", "higher_by_eV": {"HSE06": 0.23}, "net_spin_μB": 1, "structure": "One F lies on a 3-fold site of O, with 2 Ge at 1.87 to 1.93 Å. A 6-fold site of Ge is empty, 2.02 Å from the F. Its largest moments, in μB, are 0.88 on O."}}, {"method": "HSE06", "charge": -3, "stable_for_fermi_levels_eV": [1.78, 3.74], "net_spin_μB": 0, "structure": "One F lies on a 3-fold site of O, with 2 Ge at 1.90 to 1.91 Å. A 6-fold site of Ge is empty, 2.02 Å from the F.", "energy_eV": {"HSE06": 4069.012}, "of_which_Kumagai_Oba_correction_eV": 1.892, "nearest_atoms": ["F -0.46 -0.46 -0.78", "Ge 0.54 0.54 -2.04", "Ge -1.81 -1.81 -0.65", "O 1.35 1.36 -0.74", "O 1.37 1.37 2.30", "O -0.46 -0.46 2.29", "O -0.96 1.87 0.77", "O 1.87 -0.97 0.77", "O -0.91 -2.62 -2.08", "O -2.62 -0.91 -2.08"]}], "search": {"charges_tried": [-5, -4, -3, -2, -1, 0, 1, 2, 3], "r2SCAN_relaxations_in_the_small_cell": 556, "r2SCAN_relaxations_in_the_main_cell": 53, "HSE06_relaxations": 58}, "host_crystal": {"lattice": "relaxed in r²SCAN", "primitive_cell_Å": ["0.0000 0.0000 2.8698", "4.4105 0.0000 0.0000", "0.0000 4.4105 0.0000"], "atoms_Å": ["Ge 0.0000 0.0000 0.0000", "Ge 2.2052 2.2052 1.4349", "O 1.3496 1.3496 0.0000", "O 3.0609 3.0609 0.0000", "O 0.8556 3.5549 1.4349", "O 3.5549 0.8556 1.4349"], "static_permittivity_in_r2SCAN_xx_yy_zz": [14.1, 14.1, 10.4], "supercells": {"small": {"atoms": 84, "nearest_image_Å": 9.7}, "main": {"atoms": 144, "nearest_image_Å": 12.3, "matrix": [[3, 0, 2], [-3, 2, 0], [-3, 0, 2]], "k_point": [0.23, -0.23, 0.25]}, "large": {"atoms": 360, "nearest_image_Å": 16.4}}}, "notes_on_the_results": {"notes_with_values_in_HSE06_unless_they_name_another_method": ["F_O–v_Ge(+2) is metastable: in r²SCAN the same atoms are 0.12 eV lower as another defect, which isn't counted and wasn't itself searched. There: One O lies 0.66 Å from a 6-fold site of Ge, with 2 O at 1.35 to 1.38 Å. One F lies on a 3-fold site of O, with 2 Ge at 1.91 to 1.92 Å and 1 O at 2.49 Å. A 3-fold site of O is empty, 1.78 Å from the O and 2.74 Å from the F. Those two atoms are 2.49 Å apart. Its largest moments, in μB, are 0.42 on O, 0.23 on O and 0.18 on O.", "F_O–v_Ge(+2) has more of the host's atoms off their sites than at -3, so its further carriers may be held by the rearranged host as much as by the defect.", "F_O–v_Ge(+2) wasn't searched in full, and its shape wasn't carried to further charges.", "F_O–v_Ge(+1) is metastable: in r²SCAN the same atoms are 0.51 eV lower as another defect, which isn't counted and wasn't itself searched. There: One O lies 0.76 Å from a 6-fold site of Ge, with 2 O at 1.39 to 1.52 Å. One F lies on a 3-fold site of O, with 2 Ge at 1.85 to 1.91 Å and 1 O at 2.39 Å. A 3-fold site of O is empty, 1.78 Å from the O and 3.91 Å from the F. Those two atoms are 2.39 Å apart.", "F_O–v_Ge(+1) has more of the host's atoms off their sites than at -3, so its further carriers may be held by the rearranged host as much as by the defect.", "F_O–v_Ge(0) has more of the host's atoms off their sites than at -3, so its further carriers may be held by the rearranged host as much as by the defect.", "In HSE06, for Fermi levels from 0.00 to 0.69 eV, the atoms of F_O–v_Ge are lowest at the charge +3, by up to 0.86 eV, with an atom on or near another's site. That is taken as another defect and isn't counted, so the charges that are given as stable there are only metastable. There: One O lies 0.82 Å from a 6-fold site of Ge, with 2 O at 1.36 to 1.41 Å. One O lies between the sites, with 2 O at 1.36 to 1.41 Å. One F lies on a 3-fold site of O, with 2 Ge at 1.90 Å and 2 O at 2.35 to 2.46 Å. A 3-fold site of O is empty, 1.84 Å from the O, 2.87 Å from the O and 2.72 Å from the F. A 3-fold site of O is empty, 1.69 Å from the O, 1.17 Å from the O and 3.87 Å from the F. The two empty sites are 2.68 Å apart.", "In r²SCAN, at some Fermi levels, the atoms of F_O–v_Ge are lower as another defect of charge +1, which isn't counted. There: One O lies 0.76 Å from a 6-fold site of Ge, with 2 O at 1.39 to 1.52 Å. One F lies on a 3-fold site of O, with 2 Ge at 1.85 to 1.91 Å and 1 O at 2.39 Å. A 3-fold site of O is empty, 1.78 Å from the O and 3.91 Å from the F. Those two atoms are 2.39 Å apart.", "v_Ge(0) is metastable: in r²SCAN the same atoms are 0.27 eV lower as another defect, which isn't counted and wasn't itself searched. There: One O lies 0.83 Å from a 6-fold site of Ge, with 2 O at 1.37 to 1.53 Å. A 3-fold site of O is empty, 1.73 Å from the O.", "v_Ge(0) has more of the host's atoms off their sites than at -4, so its further carriers may be held by the rearranged host as much as by the defect.", "v_Ge(-1) has more of the host's atoms off their sites than at -4, so its further carriers may be held by the rearranged host as much as by the defect.", "v_Ge(-4) has a charge correction of 3.1 eV, so its energy is less sure.", "In r²SCAN, at some Fermi levels, the atoms of v_Ge are lower as another defect of charge +1, which isn't counted. There: One O lies 0.68 Å from a 6-fold site of Ge, with 2 O at 1.40 to 1.43 Å. A 3-fold site of O is empty, 1.97 Å from the O. Its largest moments, in μB, are 0.48 on O and 0.29 on O.", "v_Ge(+1) has a state in which atoms of the host have joined or left their sites to take the further holes, which isn't counted. It would lie under the less positive charges for a Fermi level below 1.40 eV.", "v_Ge(+2) has a state in which atoms of the host have joined or left their sites to take the further holes, which isn't counted. It would lie under the less positive charges for a Fermi level below 0.95 eV."]}, "run_times": ["search of many r²SCAN relaxations, four at a time, in the small cell, 15 runs (83 to 84 atoms): 753 to 3,170 s each on 16 vCPUs (AMD EPYC, Intel Xeon).", "r²SCAN relaxation, in the main cell, 59 runs: 38 to 415 s each on 8 vCPUs (AMD EPYC).", "HSE06 band edges, in the primitive cell (6 atoms): 9 s on 32 vCPUs (AMD EPYC).", "r²SCAN band edges, in the primitive cell, 2 runs (6 atoms): 5 to 11 s each on 32 vCPUs (AMD EPYC).", "HSE06 relaxation, in the main cell, 59 runs: 5 to 26 s each on one H100.", "HSE06 relaxation, in the main cell, which ended unfinished, 3 runs: 30 to 32 s each on one H100.", "r²SCAN relaxation, in the large cell, 5 runs: 5 to 15 s each on one H100.", "PBE0 relaxation, in the main cell, 5 runs: 5 to 9 s each on one H100.", "PBE0 band edges, in the primitive cell (6 atoms): 12 s on 32 vCPUs (AMD EPYC)."]}